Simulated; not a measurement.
{"formula": "Sr3N2", "space_group": "Ia-3", "property": "band gap", "method": {"name": "HSE06, without phonons or spin–orbit coupling, but for the values that name the coupling", "program": "dft", "known_error": "In our tests on 150 semiconductors to which it gave 1 to 4 eV, HSE06 missed the measured gap by 0.3 eV on average, and was up to about 1 eV too narrow in ionic ones."}, "structure": {"cell": {"a": 12.257}, "sites": [["Sr", "48e", 0.095, 0.1395, 0.6331], ["N", "8a", 0, 0, 0], ["N", "24d", 0.2933, 0, 0.25]], "relaxed_in": "r²SCAN", "starting_structure": "a calculated one from the Materials Project"}, "values": {"band_gap_eV": 1.21, "gap_type": "direct", "valence_top_at": "Γ", "conduction_bottom_at": "Γ", "least_direct_gap_eV": 1.21, "band_gap_with_spin_orbit_eV": 1.19}, "ground_state": {"method": "r²SCAN", "program": "dft", "energy_above_hull_meV_per_atom": 20, "band_gap_eV": 0.71, "magnetic_order": "none"}, "notes_on_the_results": {"notes": ["The gap with spin–orbit coupling is HSE06's, less the 0.02 eV that the coupling takes from the gap in r²SCAN on this structure."]}, "run_times": {"this_property": ["HSE06 single point with band energies (40 atoms, 3×3×3 k-mesh, bands at 3 k-points): 63 s on 32 vCPUs (AMD EPYC).", "r²SCAN+SOC single point with band energies (40 atoms, 3×3×3 k-mesh, with a search for the band edges over many further k-points): 31 s on 16 vCPUs (AMD EPYC).", "Together these used 42 vCPU-minutes.", "Of these, the runs added for a study of the band edges with spin–orbit coupling (methods run: r²SCAN+SOC) used 8.3 vCPU-minutes.", "A calculation may also rest on runs that weren't added for it."]}}